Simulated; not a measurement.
{"formula": "BiGa2AlO6", "space_group": "C2/c", "property": "electronic permittivity and Born charges", "method": {"name": "HSE06 perturbation theory, with the ions held, on the structure from r²SCAN", "program": "dft", "known_error": "In our tests of HSE06 on 19 crystals without moments, the electronic permittivity was typically 2% from the measured one, and at worst 35% too low."}, "notes": ["The indices and the reflectance, at normal incidence, hold well below the gap and above the vibrations, and the polarisability is by Clausius and Mossotti's relation. A single permittivity is a mean over directions, and the single index and the reflectance follow from the mean electronic permittivity. The principal indices are listed lowest first, and the birefringence is their spread.", "Tensors have x along a and y in the plane of a and b, and a Born tensor is that of the atom at its site's listed position, with a row for each direction of the field. An element's sites are numbered in the structure's order.", "The structure's stability wasn't tested in HSE06.", "The values leave out spin–orbit coupling.", "The remaining notes are on the crystal's structure and ground state.", "With spin–orbit coupling a gap in r²SCAN is usually too narrow, so it needn't be nearer the real one than the gap without."], "structure": {"cell": {"a": 11.132, "b": 8.834, "c": 6.272, "beta": 118.82}, "sites": [["Bi", "4e", 0, 0.2172, 0.25], ["Ga", "8f", 0.2034, 0.4414, 0.1716], ["Al", "4e", 0, 0.8258, 0.25], ["O", "8f", 0.0979, 0.2777, 0.0137], ["O", "8f", 0.112, 0.0778, 0.6749], ["O", "8f", 0.1553, 0.417, 0.4237]], "relaxed_in": "r²SCAN", "starting_structure": "a calculated one from the Alexandria database"}, "values": {"electronic_permittivity": 3.65, "refractive_index": 1.91, "principal_refractive_indices": [1.875, 1.903, 1.956], "birefringence": 0.081, "reflectance_below_the_gap": 0.098, "electronic_polarisability_Å3_per_formula_unit": 15.1, "electronic_permittivity_tensor": [[3.57, 0, -0.12], [0, 3.62, 0], [-0.12, 0, 3.77]], "born_charges_e": [{"site": "Bi", "mean": 4.42, "tensor": [[4.2, 0, -0.66], [0, 4.48, 0], [-0.74, 0, 4.6]]}, {"site": "Ga", "mean": 2.9, "tensor": [[3.1, 0.44, 0.18], [0.37, 2.62, -0.45], [0.11, -0.54, 2.96]]}, {"site": "Al", "mean": 2.69, "tensor": [[2.48, 0, -0.66], [0, 2.47, 0], [-0.21, 0, 3.11]]}, {"site": "O1", "mean": -2.13, "tensor": [[-2.14, -0.56, 0.57], [-0.59, -1.9, -0.45], [0.53, -0.32, -2.35]]}, {"site": "O2", "mean": -2.21, "tensor": [[-2.4, 0.17, -0.16], [0.08, -1.94, 0.57], [-0.1, 0.45, -2.28]]}, {"site": "O3", "mean": -2.11, "tensor": [[-1.9, -0.47, 0.07], [-0.39, -2.26, -0.83], [-0.06, -0.87, -2.18]]}]}, "ground_state": {"method": "r²SCAN", "program": "dft", "energy_above_hull_meV_per_atom": 117, "magnetic_order": "none"}, "notes_on_the_results": {"notes": ["The remaining notes are on the crystal's structure and ground state.", "Without spin–orbit coupling, a wide gap in r²SCAN of an oxide of Bi is typically within about 10% of the measured edge of absorption."]}, "run_times": {"this_property": ["HSE06 single point (20 atoms, 12 k-points): 24 s on 16 vCPUs (Intel Xeon).", "HSE06 DFPT permittivity and Born charges with their ground state (20 atoms, 12 k-points, further k-points of its own for the field's response): 77 s on 16 vCPUs (Intel Xeon).", "Together these used 27 vCPU-minutes."]}}